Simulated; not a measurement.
{"step": "Ru(acac)2(CO)2* + O* → Ru(CH3C(O)CHC(CH2)O)(acac)(CO)2* + OH*", "abbreviations": {"acac": "acetylacetonate, C5H7O2"}, "face": "Ru(0001)", "about": "Part of a network of reactions for the thermal atomic layer deposition of Ru on itself. The slab was cut from the crystal at rev-vdW-DF2's lattice (a = 2.711, c = 4.276 Å), and is 6.4 Å thick, with its lowest 50% of atoms held. In rev-vdW-DF2's tests of this slab with Cl, CO and an adatom, a finer k-mesh than the energies' moved an energy of adsorption by up to 0.01 eV (0.5%), a wider cell (where the site was the same) by 0.01 eV (0.6%), and more held layers by 0.07 eV (3.3%), where the percentages are of those energies' mean size.", "method": "Plane-wave PAW DFT in our DFT code. rev-vdW-DF2 made the structures and vibrations, from starts that learned potentials proposed, and r²SCAN+rVV10, optB88-vdW and RPBE are single points on those structures. optB88-vdW is close kin to rev-vdW-DF2, so their agreement shows little, and RPBE has no dispersion, so it binds large fragments too weakly. A star marks what is adsorbed. Each fragment is alone in its cell on a clean face, where a film that grows is crowded and rough. Energies are electronic, with no zero-point energy unless they say so. The slab is Ru100, with its lowest 50 atoms held, in a cell of 1.59 nm² by 27.5 Å, with a dipole correction. Its k-mesh is 2×2 shifted for structures and 3×3 shifted for energies, which are extrapolated from a Gaussian smearing of 0.2 eV. Each energy had a search for lower electronic states. rev-vdW-DF2's also tested for a magnet, and the other methods have spin only where it found one. Wavenumbers are with the slab held still, so by the reduced mass the stretch of a bond to one of its atoms is too low, by up to about half where that atom is much the lighter. Reactants and products are each at their lowest found, and apart, from runs that aren't among those timed here. For a metal complex that any cycle doses, a whole silane, H2, O2, O3 and N2O, that is only among the forms in which it lands from the gas. Atoms count as bonded within 1.22 times the sum of their covalent radii plus 0.1 Å, and hollows of different stacking aren't told apart.", "search": "The learned potential PET-MAD began 18 scans and 40 guesses with the bonds half made, and refined the lowest, which it also tried at 24 other places. Another learned potential climbed from 32 copies of the lowest tops. DFT tried 3 of the lowest paths, and a lower one may exist. Moves between sites and conformers are taken to be faster than the step. One calculator jumped between all these structures, which is the likely cause of any warning on its trajectory's energy.", "known_errors": ["Against 15 barriers of small molecules on Ru, Rh, Ir and NiAl, derived from measurements (three are those of functionals that match molecular beams, one of them RPBE), the mean absolute error was 0.41 eV (46% of the mean size) in rev-vdW-DF2, 0.50 (55%) in r²SCAN+rVV10, 0.35 (39%) in optB88-vdW and 0.16 (18%) in RPBE. On average rev-vdW-DF2 put the 7 from the gas 0.56 eV (77%) too low, the 5 splittings on the surface 0.29 eV (31%) too low and the 3 recombinations 0.28 eV (22%) too high. In rev-vdW-DF2, 29 differences between them of over 0.2 eV (0.87 on average) were 58% off, and 86% had the right sign. So rev-vdW-DF2 missed our pass mark (0.2 eV and 25%, with differences under 50% off and 85% right in sign). RPBE met it. Trends between faces are barely tested. No measured case had a halogen, a precursor or a large ligand, or was on Mo or a silicide.", "In all 26 whole reactions that were checked against tabulated enthalpies (of metal halides, carbonyls and RuO₄), all four methods put the way from the gaseous precursor to the film too far uphill, by a mean 1.6 to 1.9 eV a molecule (47% to 57% of the mean size). Their spread doesn't show this error, and how it's shared among the steps is unknown.", "A random 162 steps were searched again on PET-MAD alone, about three times as hard and from another seed. In rev-vdW-DF2 its top was over 0.1 eV lower (about 14% of a typical barrier) in 24, and that much higher in 11. Only 10 of the lower ones were converged saddles that lead to the products, and those were at most 0.5 eV lower.", "As a test of the program alone, VASP made r²SCAN+rVV10 single points on the same structures for 1099 steps of smaller fragments without spin. Its barriers differed from our DFT code's by a mean 0.004 eV (0.6% of their mean size), and by at most 0.03."], "outcome": "The top is a saddle that was converged on DFT's forces, with a negative curvature along its mode. DFT relaxations from its two sides gave the structures before and after it. Those could stop at 0.05 eV/Å, so either may be a shelf and no true minimum.", "top_above_the_reactants_eV": {"rev-vdW-DF2": 1.19, "r²SCAN+rVV10": 1.36, "optB88-vdW": 1.12, "RPBE": 1.0, "range": "0.36 eV, 31% of their mean size (0.24 eV without RPBE)"}, "reaction_energy_eV": {"rev-vdW-DF2": -0.9, "r²SCAN+rVV10": -0.99, "optB88-vdW": -0.82, "RPBE": -0.11, "range": "0.88 eV, 125% of their mean size (0.17 eV without RPBE)", "signs": "agree"}, "rates": {"about": "By transition-state theory, at kT/h over the highest in free energy of the top and the two sides, with no tunnelling, diffusion or count of equivalent paths. Where two fragments meet, a constant is per site, and is to be multiplied by both coverages. The adsorbate's atoms vibrate harmonically on a rigid slab, with imaginary modes and those under 50 cm⁻¹ raised to that, which understates the entropy of what is loosely bound.", "°C": [200, 300, 400], "forward": {"rev-vdW-DF2_zero_point_change_to_the_top_eV": -0.09, "rev-vdW-DF2_prefactor_over_the_top_at_300_°C_per_s": "7.8e+12", "log10_rate_constant_per_s": {"rev-vdW-DF2": [1.2, 3.2, 4.7], "r²SCAN+rVV10": [-0.7, 1.8, 3.5], "optB88-vdW": [1.9, 3.9, 5.3], "RPBE": [3.2, 4.9, 6.1], "range": [3.9, 3.1, 2.6], "range_without_RPBE": [2.6, 2.1, 1.8]}}, "backward": {"rev-vdW-DF2_zero_point_change_to_the_top_eV": -0.02, "rev-vdW-DF2_prefactor_over_the_top_at_300_°C_per_s": "9.8e+12", "log10_rate_constant_per_s": {"rev-vdW-DF2": [-9.0, -5.2, -2.6], "r²SCAN+rVV10": [-11.8, -7.5, -4.5], "optB88-vdW": [-7.4, -3.9, -1.4], "RPBE": [1.5, 3.4, 4.8], "range": [13.3, 10.9, 9.3], "range_without_RPBE": [4.4, 3.6, 3.1]}}}, "in_rev-vdW-DF2": {"apart": {"Ru(acac)2(CO)2*": "Ru to 1 Ru; O to 1 Ru (×3); C to 1 Ru (×2); H to 1 Ru; C to 2 Ru", "O*": "O to 3 Ru", "Ru(CH3C(O)CHC(CH2)O)(acac)(CO)2*": "Ru to 2 Ru; C to 1 Ru (×4); O to 1 Ru (×3); H to 1 Ru", "OH*": "O to 3 Ru"}, "along_the_path": {"before": {"eV_against_the_top_on_the_structures_mesh": -1.13, "parting_C11–H13_Å": 1.1, "forming_H13–O34_Å": 2.43, "bonded": "Ru to 1 Ru; C to 1 Ru (×3); O to 1 Ru (×3); C to 2 Ru; O to 3 Ru"}, "top": {"eV_against_the_top_on_the_structures_mesh": 0.0, "parting_C11–H13_Å": 1.47, "forming_H13–O34_Å": 1.16, "bonded": "Ru to 1 Ru; C to 1 Ru (×2); O to 1 Ru (×3); C to 2 Ru; O to 3 Ru"}, "after": {"eV_against_the_top_on_the_structures_mesh": -0.12, "parting_C11–H13_Å": 2.04, "forming_H13–O34_Å": 0.99, "bonded": "Ru to 1 Ru; C to 1 Ru (×2); O to 1 Ru (×3); C to 2 Ru; O to 3 Ru"}}, "at_the_top": {"bonds_to_the_slab_Å": {"Ru1–Ru(s)": [2.9], "C6–Ru(s)": [2.38], "O7–Ru(s)": [2.08], "C8–Ru(s)": [2.24], "O15–Ru(s)": [2.15], "C32–Ru(s)": [1.91, 2.53], "O33–Ru(s)": [2.27], "O34–Ru(s)": [2.09, 2.1, 2.15]}, "own_bonds_Å": {"C2–C6": 1.51, "Ru1–O7": 2.14, "C6–O7": 1.37, "C6–C8": 1.44, "C8–C10": 1.46, "C10–C11": 1.4, "Ru1–O15": 2.19, "C10–O15": 1.34, "C16–C20": 1.5, "Ru1–O21": 2.07, "C20–O21": 1.28, "C20–C22": 1.4, "C22–C24": 1.41, "C24–C25": 1.5, "Ru1–O29": 2.04, "C24–O29": 1.28, "Ru1–C30": 1.83, "C30–O31": 1.16, "Ru1–C32": 2.12, "C32–O33": 1.23, "H13–O34": 1.16}, "bader_charge_e": -1.62, "bader_charges_e": {"Ru1": 1.23, "C2": 0.0, "C6": 0.47, "O7": -1.03, "C8": -0.1, "C10": 0.59, "C11": -0.16, "O15": -1.1, "C16": 0.02, "C20": 0.74, "O21": -1.09, "C22": -0.05, "C24": 0.75, "C25": 0.02, "O29": -1.06, "C30": 0.95, "O31": -1.11, "C32": 0.56, "O33": -1.09, "O34": -0.99}, "work_function_eV": {"clean": 5.29, "with_it": 4.04}, "d_band_centre_of_the_bonded_atoms_when_clean_eV": -1.46, "largest_move_of_a_slab_atom_Å": 0.16, "wavenumbers_cm-1": "1133i 22 41 53 56 66 71 83 89 94 100 111 129 158 166 178 202 215 223 238 248 250 258 277 279 284 287 316 347 354 376 389 398 406 422 430 437 500 526 535 541 548 558 565 597 610 623 631 650 662 673 768 802 856 888 898 930 939 953 980 985 1002 1010 1017 1020 1103 1163 1186 1204 1238 1259 1272 1316 1333 1345 1346 1357 1393 1397 1416 1420 1426 1447 1452 1505 1515 1521 1547 1974 2602 2921 2951 2952 3008 3011 3013 3035 3047 3053 3055 3106 3115", "structure_Å": "Ru1 0.00 0.00 2.88; C2 4.21 0.22 2.68; H3 5.05 -0.48 2.81; H4 3.95 0.69 3.64; H5 4.56 1.10 2.06; C6 2.98 -0.45 2.14; O7 1.92 0.42 2.06; C8 2.85 -1.88 2.31; H9 3.73 -2.35 2.76; C10 1.59 -2.56 2.58; C11 1.53 -3.75 3.32; H12 0.54 -4.03 3.69; H13 1.74 -4.85 2.36; H14 2.38 -3.99 3.96; O15 0.46 -2.00 2.12; C16 2.02 -1.37 6.50; H17 2.40 -0.40 6.82; H18 2.85 -1.90 6.00; H19 1.69 -1.95 7.37; C20 0.90 -1.17 5.51; O21 1.25 -0.55 4.44; C22 -0.38 -1.66 5.79; H23 -0.52 -2.20 6.72; C24 -1.50 -1.54 4.94; C25 -2.79 -2.23 5.30; H26 -2.97 -3.04 4.57; H27 -2.76 -2.67 6.31; H28 -3.62 -1.52 5.22; O29 -1.57 -0.89 3.84; C30 -0.22 1.67 3.60; O31 -0.33 2.72 4.08; C32 -1.73 0.56 1.80; O33 -2.87 0.74 2.21; O34 1.89 -5.53 1.43; Ru(s) -0.75 0.65 0.15; Ru(s) 3.26 -1.67 0.11; Ru(s) 1.90 0.70 -0.01; Ru(s) 0.54 -1.74 -0.01; Ru(s) -3.53 0.69 0.03; Ru(s) 0.55 -6.37 0.05; Ru(s) 3.30 -6.38 0.05; Ru(s) 1.92 -4.05 -0.05"}}, "notes": ["Ru(acac)2(CO)2* is taken as it lands from the gas, with no full bond from its Ru to the slab. A form with one may be much lower, and may be the one in which it lands on another face.", "Whatever has over nine atoms other than H is in a wider cell than the rest. Each energy is taken against its own cell's clean slab."], "run_times": ["a search for a fragment's poses with the learned potential PET-MAD (133 atoms): 1,183 s on 16 vCPUs (AMD EPYC).", "a search for a step's saddles with the learned potential PET-MAD (134 atoms): 1,104 s on 16 vCPUs (AMD EPYC).", "rev-vdW-DF2 search for a saddle and its ends in our DFT code, with the learned potential PET-MAD choosing the steps, 2 runs (134 atoms): 2,513 to 4,820 s each on 16 vCPUs (AMD EPYC).", "rev-vdW-DF2 relaxation of a slab in our DFT code (100 atoms): 82 s on 16 vCPUs (AMD EPYC).", "rev-vdW-DF2 single point on a slab in our DFT code, with a search for lower electronic states, 3 runs (100 to 134 atoms): 43 to 1,552 s each on 16 vCPUs (AMD EPYC).", "r²SCAN+rVV10 single point on a slab in our DFT code, with a search for lower electronic states, 2 runs (100 to 134 atoms): 330 to 822 s each on 16 vCPUs (AMD EPYC).", "optB88-vdW single point on a slab in our DFT code, with a search for lower electronic states, 2 runs (100 to 134 atoms): 94 to 177 s each on 16 vCPUs (AMD EPYC).", "RPBE single point on a slab in our DFT code, with a search for lower electronic states, 2 runs (100 to 134 atoms): 73 to 161 s each on 16 vCPUs (AMD EPYC).", "searches for saddles and their ends with a learned potential, and not DFT (134 atoms): 23 s on one shared H100.", "rev-vdW-DF2 force constants of an adsorbate by finite differences in our DFT code, 6 runs (134 atoms): 1,753 to 2,182 s each on 16 vCPUs (AMD EPYC)."]}